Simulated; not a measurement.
{"formula": "Ba2YCoO5", "space_group": "P2_1/c", "property": "infrared spectrum", "method": {"name": "r²SCAN+U (U = 2.3 eV on Co), from the harmonic vibrations at Γ and the Born charges, with those charges from Berry phases, and with the electronic permittivity in HSE06", "program": "dft", "known_error": "In our tests of r²SCAN on 200 measured infrared and Raman lines of 41 crystals, half of the frequencies were within 1.6% and nine in ten within 7%, soft ones worst, but no intensity was compared with a measurement; none of those tests was on a magnet."}, "notes": ["In our tests HSE06's electronic permittivity was 5% below the measured one in MnO, and 7 to 25% below PBEsol+U's in four oxides.", "By symmetry, the optical modes are 27Ag + 27Bg, seen in Raman spectra alone; and 26Au + 25Bu, seen in infrared spectra alone.", "Only a few kinds of bond are examined in naming a mode's motion, so it may also stretch others.", "The lines are at their harmonic, transverse frequencies. Stability away from Γ wasn't calculated. Intensities are areas, averaged over directions and for a mole of the formula as it's written. A relative one has the largest as 100, and is null where symmetry forbids the line. Brackets give the direction of the field that is absorbed. Only the main shares of the kinetic energy are given.", "The remaining notes are on the crystal's structure and ground state.", "In our tests on oxides, the gap in r²SCAN with a U missed measured ones by 0.5 eV on average, and was about as often too wide as too narrow.", "r²SCAN+U can choose the wrong magnetic order, or give one to a crystal that really has none."], "caution": "Some of these results are doubtful; see the notes after them.", "values": {"infrared_active_lines": 51, "strongest_line_cm-1": 607, "its_intensity_km_per_mol": 1078, "total_intensity_km_per_mol": 7734, "highest_polar_longitudinal_frequency_cm-1": 708, "lines": [{"frequency_cm-1": 42, "symmetry": "Ag", "relative_intensity": null, "raman_active": true, "kinetic_energy": "Ba 80%"}, {"frequency_cm-1": 49, "symmetry": "Ag", "relative_intensity": null, "raman_active": true, "kinetic_energy": "Ba 82%"}, {"frequency_cm-1": 52, "symmetry": "Au (∥ b)", "relative_intensity": 0, "raman_active": false, "kinetic_energy": "Ba 80%"}, {"frequency_cm-1": 55, "symmetry": "Bu (⊥ b)", "relative_intensity": 0, "raman_active": false, "kinetic_energy": "Ba 86%"}, {"frequency_cm-1": 55, "symmetry": "Bg", "relative_intensity": null, "raman_active": true, "kinetic_energy": "Ba 84%"}, {"frequency_cm-1": 60, "symmetry": "Bg", "relative_intensity": null, "raman_active": true, "kinetic_energy": "Ba 87%"}, {"frequency_cm-1": 60, "symmetry": "Bu (⊥ b)", "relative_intensity": 0, "raman_active": false, "kinetic_energy": "Ba 86%"}, {"frequency_cm-1": 64, "symmetry": "Au (∥ b)", "relative_intensity": 0, "raman_active": false, "kinetic_energy": "Ba 82%"}, {"frequency_cm-1": 69, "symmetry": "Ag", "relative_intensity": null, "raman_active": true, "kinetic_energy": "Ba 75%"}, {"frequency_cm-1": 73, "symmetry": "Ag", "relative_intensity": null, "raman_active": true, "kinetic_energy": "Ba 72%, O 25%"}, {"frequency_cm-1": 73, "symmetry": "Bg", "relative_intensity": null, "raman_active": true, "kinetic_energy": "Ba 85%"}, {"frequency_cm-1": 75, "symmetry": "Au (∥ b)", "relative_intensity": 0, "raman_active": false, "kinetic_energy": "Ba 49%, O 37%"}, {"frequency_cm-1": 76, "symmetry": "Ag", "relative_intensity": null, "raman_active": true, "kinetic_energy": "Ba 88%"}, {"frequency_cm-1": 76, "symmetry": "Bu (⊥ b)", "relative_intensity": 0, "raman_active": false, "kinetic_energy": "Ba 87%"}, {"frequency_cm-1": 84, "symmetry": "Au (∥ b)", "relative_intensity": 0, "raman_active": false, "kinetic_energy": "Ba 95%"}, {"frequency_cm-1": 87, "symmetry": "Bg", "relative_intensity": null, "raman_active": true, "kinetic_energy": "Ba 83%"}, {"frequency_cm-1": 91, "symmetry": "Bu (⊥ b)", "relative_intensity": 0, "raman_active": false, "kinetic_energy": "Ba 69%, O 20%"}, {"frequency_cm-1": 95, "symmetry": "Ag", "relative_intensity": null, "raman_active": true, "kinetic_energy": "Ba 70%"}, {"frequency_cm-1": 99, "symmetry": "Au (∥ b)", "relative_intensity": 26, "raman_active": false, "kinetic_energy": "Ba 58%, O 27%"}, {"frequency_cm-1": 105, "symmetry": "Bg", "relative_intensity": null, "raman_active": true, "kinetic_energy": "Ba 84%"}, {"frequency_cm-1": 107, "symmetry": "Au (∥ b)", "relative_intensity": 8, "raman_active": false, "kinetic_energy": "Ba 66%, O 26%"}, {"frequency_cm-1": 120, "symmetry": "Bg", "relative_intensity": null, "raman_active": true, "kinetic_energy": "Ba 38%, Y 29%, O 26%"}, {"frequency_cm-1": 122, "symmetry": "Bu (⊥ b)", "relative_intensity": 8, "raman_active": false, "kinetic_energy": "O 45%, Ba 23%, Co 21%", "motion": "shifts CoO₄ groups"}, {"frequency_cm-1": 122, "symmetry": "Au (∥ b)", "relative_intensity": 0, "raman_active": false, "kinetic_energy": "Y 35%, Ba 26%, Co 23%"}, {"frequency_cm-1": 124, "symmetry": "Bg", "relative_intensity": null, "raman_active": true, "kinetic_energy": "Ba 70%, O 19%"}, {"frequency_cm-1": 128, "symmetry": "Ag", "relative_intensity": null, "raman_active": true, "kinetic_energy": "O 56%, Ba 25%, Y 16%"}, {"frequency_cm-1": 131, "symmetry": "Ag", "relative_intensity": null, "raman_active": true, "kinetic_energy": "O 32%, Co 32%, Ba 19%"}, {"frequency_cm-1": 132, "symmetry": "Bu (⊥ b)", "relative_intensity": 16, "raman_active": false, "kinetic_energy": "Ba 47%, Y 18%, O 18%"}, {"frequency_cm-1": 136, "symmetry": "Bg", "relative_intensity": null, "raman_active": true, "kinetic_energy": "O 48%, Ba 23%, Co 17%"}, {"frequency_cm-1": 137, "symmetry": "Ag", "relative_intensity": null, "raman_active": true, "kinetic_energy": "Y 35%, O 28%, Co 24%"}, {"frequency_cm-1": 139, "symmetry": "Bu (⊥ b)", "relative_intensity": 25, "raman_active": false, "kinetic_energy": "Ba 37%, O 31%, Co 18%"}, {"frequency_cm-1": 139, "symmetry": "Bg", "relative_intensity": null, "raman_active": true, "kinetic_energy": "Y 40%, O 39%, Co 16%"}, {"frequency_cm-1": 146, "symmetry": "Bg", "relative_intensity": null, "raman_active": true, "kinetic_energy": "O 42%, Co 35%", "motion": "shifts CoO₄ groups"}, {"frequency_cm-1": 146, "symmetry": "Ag", "relative_intensity": null, "raman_active": true, "kinetic_energy": "O 70%, Y 16%"}, {"frequency_cm-1": 150, "symmetry": "Ag", "relative_intensity": null, "raman_active": true, "kinetic_energy": "O 65%"}, {"frequency_cm-1": 153, "symmetry": "Bg", "relative_intensity": null, "raman_active": true, "kinetic_energy": "O 66%, Co 20%"}, {"frequency_cm-1": 154, "symmetry": "Au (∥ b)", "relative_intensity": 0, "raman_active": false, "kinetic_energy": "O 81%, Ba 16%", "motion": "turns CoO₄ groups"}, {"frequency_cm-1": 156, "symmetry": "Au (∥ b)", "relative_intensity": 2, "raman_active": false, "kinetic_energy": "Co 41%, O 38%", "motion": "shifts CoO₄ groups"}, {"frequency_cm-1": 160, "symmetry": "Ag", "relative_intensity": null, "raman_active": true, "kinetic_energy": "O 54%, Ba 19%, Co 16%"}, {"frequency_cm-1": 169, "symmetry": "Bu (⊥ b)", "relative_intensity": 4, "raman_active": false, "kinetic_energy": "O 70%, Ba 24%", "motion": "turns CoO₄ groups"}, {"frequency_cm-1": 169, "symmetry": "Bg", "relative_intensity": null, "raman_active": true, "kinetic_energy": "O 71%, Y 23%"}, {"frequency_cm-1": 171, "symmetry": "Au (∥ b)", "relative_intensity": 1, "raman_active": false, "kinetic_energy": "O 54%, Ba 40%"}, {"frequency_cm-1": 171, "symmetry": "Bu (⊥ b)", "relative_intensity": 0, "raman_active": false, "kinetic_energy": "O 95%", "motion": "turns CoO₄ groups"}, {"frequency_cm-1": 190, "symmetry": "Au (∥ b)", "relative_intensity": 2, "raman_active": false, "kinetic_energy": "O 53%, Y 30%"}, {"frequency_cm-1": 196, "symmetry": "Bg", "relative_intensity": null, "raman_active": true, "kinetic_energy": "Co 44%, Y 27%, O 26%"}, {"frequency_cm-1": 197, "symmetry": "Au (∥ b)", "relative_intensity": 0, "raman_active": false, "kinetic_energy": "Y 47%, O 39%"}, {"frequency_cm-1": 199, "symmetry": "Bu (⊥ b)", "relative_intensity": 49, "raman_active": false, "kinetic_energy": "O 53%, Y 32%"}, {"frequency_cm-1": 200, "symmetry": "Ag", "relative_intensity": null, "raman_active": true, "kinetic_energy": "O 44%, Co 36%, Y 17%"}, {"frequency_cm-1": 203, "symmetry": "Bu (⊥ b)", "relative_intensity": 39, "raman_active": false, "kinetic_energy": "O 65%, Co 17%, Y 16%"}, {"frequency_cm-1": 213, "symmetry": "Au (∥ b)", "relative_intensity": 0, "raman_active": false, "kinetic_energy": "O 95%", "motion": "turns CoO₄ groups"}, {"frequency_cm-1": 215, "symmetry": "Ag", "relative_intensity": null, "raman_active": true, "kinetic_energy": "O 40%, Co 33%, Y 24%"}, {"frequency_cm-1": 217, "symmetry": "Bu (⊥ b)", "relative_intensity": 2, "raman_active": false, "kinetic_energy": "O 71%, Co 20%"}, {"frequency_cm-1": 218, "symmetry": "Bg", "relative_intensity": null, "raman_active": true, "kinetic_energy": "O 57%, Y 26%, Co 17%", "motion": "stretches Y–O"}, {"frequency_cm-1": 223, "symmetry": "Au (∥ b)", "relative_intensity": 33, "raman_active": false, "kinetic_energy": "O 50%, Y 39%"}, {"frequency_cm-1": 229, "symmetry": "Ag", "relative_intensity": null, "raman_active": true, "kinetic_energy": "O 65%, Y 27%", "motion": "bends CoO₄ groups"}, {"frequency_cm-1": 231, "symmetry": "Bu (⊥ b)", "relative_intensity": 37, "raman_active": false, "kinetic_energy": "O 59%, Y 28%"}, {"frequency_cm-1": 233, "symmetry": "Bg", "relative_intensity": null, "raman_active": true, "kinetic_energy": "O 52%, Y 32%"}, {"frequency_cm-1": 233, "symmetry": "Au (∥ b)", "relative_intensity": 7, "raman_active": false, "kinetic_energy": "O 92%", "motion": "bends CoO₄ groups"}, {"frequency_cm-1": 233, "symmetry": "Ag", "relative_intensity": null, "raman_active": true, "kinetic_energy": "O 66%, Y 19%"}, {"frequency_cm-1": 241, "symmetry": "Bu (⊥ b)", "relative_intensity": 23, "raman_active": false, "kinetic_energy": "O 69%, Y 24%"}, {"frequency_cm-1": 244, "symmetry": "Ag", "relative_intensity": null, "raman_active": true, "kinetic_energy": "O 86%"}, {"frequency_cm-1": 248, "symmetry": "Bg", "relative_intensity": null, "raman_active": true, "kinetic_energy": "O 69%, Y 21%"}, {"frequency_cm-1": 248, "symmetry": "Au (∥ b)", "relative_intensity": 6, "raman_active": false, "kinetic_energy": "Y 58%, O 29%"}, {"frequency_cm-1": 258, "symmetry": "Bu (⊥ b)", "relative_intensity": 2, "raman_active": false, "kinetic_energy": "Y 68%, O 23%"}, {"frequency_cm-1": 269, "symmetry": "Bg", "relative_intensity": null, "raman_active": true, "kinetic_energy": "O 85%", "motion": "bends CoO₄ groups"}, {"frequency_cm-1": 270, "symmetry": "Bu (⊥ b)", "relative_intensity": 35, "raman_active": false, "kinetic_energy": "O 72%, Co 16%", "motion": "bends CoO₄ groups"}, {"frequency_cm-1": 273, "symmetry": "Ag", "relative_intensity": null, "raman_active": true, "kinetic_energy": "O 64%, Y 31%"}, {"frequency_cm-1": 273, "symmetry": "Au (∥ b)", "relative_intensity": 3, "raman_active": false, "kinetic_energy": "O 59%, Co 35%", "motion": "bends CoO₄ groups"}, {"frequency_cm-1": 275, "symmetry": "Au (∥ b)", "relative_intensity": 13, "raman_active": false, "kinetic_energy": "O 55%, Co 43%", "motion": "bends CoO₄ groups"}, {"frequency_cm-1": 279, "symmetry": "Bu (⊥ b)", "relative_intensity": 17, "raman_active": false, "kinetic_energy": "O 59%, Co 35%", "motion": "bends CoO₄ groups"}, {"frequency_cm-1": 282, "symmetry": "Bg", "relative_intensity": null, "raman_active": true, "kinetic_energy": "O 88%"}, {"frequency_cm-1": 287, "symmetry": "Ag", "relative_intensity": null, "raman_active": true, "kinetic_energy": "O 53%, Co 33%", "motion": "bends CoO₄ groups"}, {"frequency_cm-1": 289, "symmetry": "Au (∥ b)", "relative_intensity": 2, "raman_active": false, "kinetic_energy": "O 78%, Co 19%", "motion": "bends CoO₄ groups"}, {"frequency_cm-1": 289, "symmetry": "Bu (⊥ b)", "relative_intensity": 10, "raman_active": false, "kinetic_energy": "O 56%, Co 41%", "motion": "bends CoO₄ groups"}, {"frequency_cm-1": 292, "symmetry": "Bg", "relative_intensity": null, "raman_active": true, "kinetic_energy": "O 86%"}, {"frequency_cm-1": 298, "symmetry": "Au (∥ b)", "relative_intensity": 2, "raman_active": false, "kinetic_energy": "O 90%"}, {"frequency_cm-1": 300, "symmetry": "Bu (⊥ b)", "relative_intensity": 41, "raman_active": false, "kinetic_energy": "O 88%"}, {"frequency_cm-1": 305, "symmetry": "Ag", "relative_intensity": null, "raman_active": true, "kinetic_energy": "O 83%", "motion": "bends CoO₄ groups"}, {"frequency_cm-1": 311, "symmetry": "Ag", "relative_intensity": null, "raman_active": true, "kinetic_energy": "O 76%", "motion": "bends CoO₄ groups"}, {"frequency_cm-1": 311, "symmetry": "Bg", "relative_intensity": null, "raman_active": true, "kinetic_energy": "O 45%, Co 29%, Y 21%", "motion": "bends CoO₄ groups"}, {"frequency_cm-1": 355, "symmetry": "Bg", "relative_intensity": null, "raman_active": true, "kinetic_energy": "O 91%", "motion": "bends CoO₄ groups"}, {"frequency_cm-1": 371, "symmetry": "Ag", "relative_intensity": null, "raman_active": true, "kinetic_energy": "O 85%", "motion": "bends CoO₄ groups"}, {"frequency_cm-1": 374, "symmetry": "Bg", "relative_intensity": null, "raman_active": true, "kinetic_energy": "O 90%"}, {"frequency_cm-1": 374, "symmetry": "Bu (⊥ b)", "relative_intensity": 0, "raman_active": false, "kinetic_energy": "O 99%"}, {"frequency_cm-1": 378, "symmetry": "Au (∥ b)", "relative_intensity": 0, "raman_active": false, "kinetic_energy": "O 86%", "motion": "bends CoO₄ groups"}, {"frequency_cm-1": 494, "symmetry": "Bu (⊥ b)", "relative_intensity": 88, "raman_active": false, "kinetic_energy": "O 93%", "motion": "stretches Y–O"}, {"frequency_cm-1": 501, "symmetry": "Ag", "relative_intensity": null, "raman_active": true, "kinetic_energy": "O 94%", "motion": "stretches Y–O"}, {"frequency_cm-1": 505, "symmetry": "Au (∥ b)", "relative_intensity": 70, "raman_active": false, "kinetic_energy": "O 95%", "motion": "stretches Y–O"}, {"frequency_cm-1": 521, "symmetry": "Ag", "relative_intensity": null, "raman_active": true, "kinetic_energy": "O 92%", "motion": "stretches Co–O antisymmetrically"}, {"frequency_cm-1": 522, "symmetry": "Bg", "relative_intensity": null, "raman_active": true, "kinetic_energy": "O 92%", "motion": "stretches Co–O antisymmetrically"}, {"frequency_cm-1": 546, "symmetry": "Bg", "relative_intensity": null, "raman_active": true, "kinetic_energy": "O 88%", "motion": "stretches Co–O antisymmetrically"}, {"frequency_cm-1": 547, "symmetry": "Bu (⊥ b)", "relative_intensity": 1, "raman_active": false, "kinetic_energy": "O 88%", "motion": "stretches Co–O antisymmetrically"}, {"frequency_cm-1": 551, "symmetry": "Au (∥ b)", "relative_intensity": 36, "raman_active": false, "kinetic_energy": "O 90%", "motion": "stretches Co–O antisymmetrically"}, {"frequency_cm-1": 551, "symmetry": "Ag", "relative_intensity": null, "raman_active": true, "kinetic_energy": "O 90%", "motion": "stretches Co–O antisymmetrically"}, {"frequency_cm-1": 587, "symmetry": "Ag", "relative_intensity": null, "raman_active": true, "kinetic_energy": "O 78%, Co 21%", "motion": "stretches Co–O antisymmetrically"}, {"frequency_cm-1": 587, "symmetry": "Au (∥ b)", "relative_intensity": 0, "raman_active": false, "kinetic_energy": "O 79%, Co 21%", "motion": "stretches Co–O antisymmetrically"}, {"frequency_cm-1": 602, "symmetry": "Bg", "relative_intensity": null, "raman_active": true, "kinetic_energy": "O 84%", "motion": "stretches Co–O antisymmetrically"}, {"frequency_cm-1": 607, "symmetry": "Bu (⊥ b)", "relative_intensity": 100, "raman_active": false, "kinetic_energy": "O 80%, Co 20%", "motion": "stretches Co–O antisymmetrically"}, {"frequency_cm-1": 634, "symmetry": "Bg", "relative_intensity": null, "raman_active": true, "kinetic_energy": "O 89%", "motion": "stretches Y–O"}, {"frequency_cm-1": 637, "symmetry": "Au (∥ b)", "relative_intensity": 0, "raman_active": false, "kinetic_energy": "O 91%", "motion": "stretches Co–O antisymmetrically"}, {"frequency_cm-1": 674, "symmetry": "Bu (⊥ b)", "relative_intensity": 0, "raman_active": false, "kinetic_energy": "O 99%", "motion": "stretches Co–O"}, {"frequency_cm-1": 681, "symmetry": "Bu (⊥ b)", "relative_intensity": 0, "raman_active": false, "kinetic_energy": "O 97%", "motion": "stretches Co–O"}, {"frequency_cm-1": 682, "symmetry": "Au (∥ b)", "relative_intensity": 0, "raman_active": false, "kinetic_energy": "O 99%", "motion": "stretches Co–O symmetrically"}, {"frequency_cm-1": 696, "symmetry": "Ag", "relative_intensity": null, "raman_active": true, "kinetic_energy": "O 100%", "motion": "stretches Co–O symmetrically"}, {"frequency_cm-1": 705, "symmetry": "Bg", "relative_intensity": null, "raman_active": true, "kinetic_energy": "O 100%", "motion": "stretches Co–O symmetrically"}]}, "structure": {"cell": {"a": 7.913, "b": 6.103, "c": 14.521, "beta": 121.57}, "sites": [["Ba", "4e", 0.1118, 0.2423, 0.1174], ["Ba", "4e", 0.3696, 0.738, 0.3601], ["Y", "4e", 0.1336, 0.2462, 0.3714], ["Co", "4e", 0.3464, 0.7393, 0.0924], ["O", "4e", 0.0276, 0.5507, 0.7744], ["O", "4e", 0.1638, 0.7411, 0.6343], ["O", "4e", 0.2555, 0.5349, 0.4856], ["O", "4e", 0.2866, 0.0368, 0.5225], ["O", "4e", 0.384, 0.2364, 0.8306]], "relaxed_in": "r²SCAN+U (U = 2.3 eV on Co)", "starting_structure": "a calculated one from the Materials Project"}, "ground_state": {"method": "r²SCAN+U", "program": "dft", "energy_above_hull_meV_per_atom": 2, "magnetic_order": "antiferromagnetic"}, "notes_on_the_results": {"notes": ["The second strongest line, at 494 cm⁻¹, is 88% as strong as the strongest, so a small error could make them change places.", "The Born charges, as means over directions and each element's atoms, are 2.69 for Ba, 4.39 for Y, 2.78 for Co and −2.51 for O. A line's dipole needn't follow from the mean Born charges, since their principal values run from 2.19 to 3.77 for Co and from −3.83 to −1.63 for O."]}, "run_times": {"this_property": ["r²SCAN+U finite-difference Γ-point phonons with their ground state (36 atoms, 32 k-points, spin-polarised): 71 min on 16 vCPUs (AMD EPYC).", "r²SCAN+U single point with Berry-phase polarisation, 55 runs (36 atoms, 60 k-points, spin-polarised): 55 s to 3.3 min each on 16 vCPUs, summing to 85 min.", "HSE06 single point (36 atoms, 8 k-points, spin-polarised): 12 min on 16 vCPUs (AMD EPYC).", "HSE06 DFPT permittivity and Born charges with their ground state (36 atoms, 8 k-points, further k-points of its own for the field's response, spin-polarised): 19 min on 32 vCPUs (AMD EPYC).", "Together these used 55 vCPU-hours."]}}